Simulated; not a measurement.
{"formula": "Cs2Ag2PaSe4", "space_group": "C2/m", "property": "Bader charges", "method": {"name": "r²SCAN+rVV10, with Bader's analysis of the density", "program": "our DFT code", "known_error": "In our tests on over 100 crystals, our DFT code's and VASP's mean charges of an element differed by 0.01 e in the median, and by about 0.3 e at most, in perchlorates, where our DFT code's match a calculation with all the electrons."}, "notes": ["Sites are numbered by element in the order of the structure's list, and are given only where an element's atoms differ by 0.05 e or more.", "A Bader charge is not an oxidation state: in a salt it's usually smaller, and in an alloy it also counts how the atoms share the space.", "Our own script averages the atoms' charges, and gives any maximum of the density on a bond between two like atoms of a non-metal or metalloid to those atoms.", "The values leave out spin–orbit coupling.", "The remaining notes are on the crystal's structure and ground state.", "Few compounds of Pa have been made, so a missing competing phase is likelier than usual.", "A partly filled 5f shell has several states in r²SCAN, and a calculation can end in one that is up to 0.1 eV per atom above the lowest, with another gap and another ranking of the magnetic orders.", "r²SCAN puts the filled 5f levels of protactinium too high and the empty ones too low, so the real gap may be much wider than r²SCAN's.", "With spin–orbit coupling a gap in r²SCAN+rVV10 is usually too narrow, so it needn't be nearer the real one than the gap without.", "r²SCAN+rVV10 can choose the wrong magnetic order, or give one to a crystal that really has none."], "caution": "The crystal's structure or ground state is in some doubt; see the notes after the results.", "structure": {"cell": {"a": 15.664, "b": 4.31, "c": 8.422, "beta": 108.76}, "sites": [["Cs", "4i", 0.1364, 0, 0.5688], ["Ag", "4i", 0.3173, 0, 0.0165], ["Pa", "2a", 0, 0, 0], ["Se", "4i", 0.19, 0, 0.1803], ["Se", "4i", 0.4864, 0, 0.2245]], "relaxed_in": "r²SCAN+rVV10", "starting_structure": "a calculated one from the Alexandria database"}, "values": {"mean_charges_e": {"Cs": 0.78, "Ag": 0.22, "Pa": 2.09, "Se": -1.02}, "charges_of_unlike_sites_e": {"Se1": -0.94, "Se2": -1.11}, "mean_basin_volumes_Å3": {"Cs": 36.9, "Ag": 20.4, "Pa": 21.5, "Se": 33.3}}, "ground_state": {"method": "r²SCAN+rVV10", "program": "our DFT code", "energy_above_hull_meV_per_atom": 0, "magnetic_order": "antiferromagnetic"}, "notes_on_the_results": {"notes": ["The remaining notes are on the crystal's structure and ground state.", "The ground state's moments on protactinium are the spins alone, without the orbital moments that spin–orbit coupling brings. The real moments on protactinium, and their order, may be quite different, or they may vanish.", "The ground state's band edges weren't searched for again with spin–orbit coupling, so its gap with that may be too wide."]}, "run_times": {"this_property": ["Our DFT code, r²SCAN+rVV10 single point with Bader charges (18 atoms, 80 k-points, spin-polarised): 11 min on 16 vCPUs (Intel Xeon)."]}}